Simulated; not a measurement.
{"formula": "SmScO3", "space_group": "Pnma", "property": "the elastic constants, and the bulk, shear and Young's moduli", "method": {"name": "small strains, starting from the crystal as relaxed in r²SCAN", "program": "VASP 6.6.1", "run_in": "r²SCAN", "as_run": ["VASP strained the relaxed crystal, in r²SCAN."], "in_general": "The cell is strained slightly along each independent direction, its atoms are relaxed, and the elastic constants are read from the stresses, in the ground state's own method and magnetic order. The moduli are Hill's means for a dense polycrystal at 0 K. They say how a perfect crystal gives at first, and nothing of when it yields or breaks. Our DFT code, VASP or ABINIT gives the forces and stresses, and our own scripts fit the constants to them. Outside our DFT code they also relax the atoms, and they correct VASP's stress for its cutoff.", "caveats": ["Our PAW files hold the 4f electrons of Sm in the core, as those of a trivalent ion, so its 4f moments and levels are left out unless a method treats that shell by name."]}, "notes": ["VASP strained the relaxed crystal, in r²SCAN."], "values": {"bulk_modulus_in_GPa": 178, "shear_modulus_in_GPa": 90, "Young's_modulus_in_GPa": 230}, "structure": {"cell": {"a": 5.772, "b": 7.969, "c": 5.516}, "sites": [["Sm", "4c", 0.0594, 0.25, 0.4829], ["Sc", "4a", 0, 0, 0], ["O", "4c", 0.4547, 0.25, 0.6161], ["O", "8d", 0.1972, 0.5609, 0.6954]], "relaxed_in": "r²SCAN", "starting_structure": "a measured one from the Crystallography Open Database"}, "notes_on_the_results": {"notes": ["Elastic constants in GPa (atoms relaxed under strains of about 1%, x along a and y in the plane of a and b): C₁₁ = 311, C₁₂ = 120, C₁₃ = 131, C₂₂ = 260, C₂₃ = 116, C₃₃ = 298, C₄₄ = 88.7, C₅₅ = 86.4, C₆₆ = 108.", "A polycrystal, by Hill's mean: bulk modulus 178 GPa, shear modulus 89.5 GPa, Young's modulus 230 GPa, Poisson's ratio 0.28."]}, "run_times": {"this_calculation": ["The learned potential PET-OMat, finite-difference Hessian to precondition DFT's relaxation, 7 runs (20 atoms): 9 to 13 s each on 4 vCPUs (Intel Xeon), summing to 73 s.", "VASP, r²SCAN relaxation in a fixed cell for the elastic constants, 7 runs (20 atoms, 72 k-points): from 5.8 min (2 steps) to 11 min (3 steps) on 16 vCPUs (AMD EPYC), summing to 55 min.", "Together these used 15 vCPU-hours."]}}